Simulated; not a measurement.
{"series": "H₂ molecules in amorphous In–Ga–Zn oxides with In:Ga = 5:1", "what_changes": "Zn's share of the cations, and the rate of cooling where the members' names differ in it", "about": "These values are gathered from the members' own records, and the series may have further members that aren't given here. A pair of members is compared in the methods that have both. The methods disagree on it if two put it in opposite orders, each by more than any stated margin, and it's otherwise too close to tell if one is within that margin. Signs are counted likewise. A percentage is null where the mean size is within the margin. Agreement between methods doesn't show that they're right.", "quantities": [{"quantity": "the mean over sites of the formation energy at charge 0, where H₂ stays whole, in eV", "methods_and_checks": ["Plane-wave PAW DFT, in periodic amorphous cells of about 72 metal atoms that a learned potential quenched and r²SCAN relaxed. r²SCAN found the structures, and the hybrids are single points there. DD-PBE0 has 1/ε∞ of exact exchange, and HISS is a double range-separated hybrid. \"HSE06, relaxed\" is no single point, but has each structure converged again in HSE06. At each charge DFT relaxed starting structures about the site, and for a full shell that stayed there a learned potential proposed more. The lowest form at the site was taken, which needn't be the lowest in the cell. Where hops were searched, it then settled, step by step, into any lower minimum that it reaches with its electrons kept, either over less than 0.2 eV or, if that minimum is no hop away, by a way no higher than its lowest hop. Values are for the settled form unless they say otherwise. Only intact H₂ was searched, and a split pair may lie lower. Its turning is treated as a harmonic vibration, which is crude in a wide void. A formation energy has the Fermi level at the conduction edge, counts O from ½O₂ and H from ½H₂ at rest, and has Kumagai and Oba's correction for a charge's images. A level (q/q′) is the Fermi level at which those charges tie. Levels are counted from the same method's conduction edge in the perfect cell, with its atoms at rest, so a negative one is in the gap and a positive one in the band. A site that has no such form, as one that traps nothing, has no value. Two sites of a cell that give the same values, as where they lead to one form, count once. The methods share their sites, so they can agree on a difference that is only the sites' scatter, and the margin is only about one standard error of a difference. From each method's conduction edge, 29 levels lay on average 0.57 eV higher in r²SCAN than in the RPA with G₀W₀'s edge, and 0.40 higher in HSE06 (19 and 14% of G₀W₀'s gap). DD-PBE0's and HISS's differed from the RPA's by 2 and 5% of it (root mean squares), though their gaps are 17% wider. In a larger sample r²SCAN's offset from the RPA was about 60% greater in Ga₂O₃ than in In-rich films, and HSE06's 35% (from seven and eight levels), so both probably understate a fall in levels with Ga. Shallow forms may ionise in a larger cell, and are commonest in films with little Ga. We found no measured energy of H₂ in such a film, so that is unchecked. In crystalline ZnO, r²SCAN's harmonic H–H stretch was 1.4% under the one that measured lines imply."], "members": [{"member": "In:Ga:Zn = 5:1:3, cooled at 10 K/ps", "note": "Over 5 of 6 sites, with a standard error of about 0.07.", "r²SCAN": 0.21, "HSE06": 0.32, "DD-PBE0": 0.31, "HISS": 0.26, "HSE06, relaxed": 0.33}, {"member": "In:Ga:Zn = 5:1:6, cooled at 10 K/ps", "note": "Over 6 of 7 sites, with a standard error of about 0.05.", "r²SCAN": 0.16, "HSE06": 0.27, "DD-PBE0": 0.26, "HISS": 0.21, "HSE06, relaxed": 0.28}], "agreement": {"margin": 0.1, "all methods": {"on_each_member's_sign": {"agree": 2, "disagree": 0}, "on_each_pair's_order": {"agree": 0, "disagree": 0, "too_close_to_tell": 1}}, "HSE06 against r²SCAN": {"on_each_member's_sign": {"agree": 2, "disagree": 0}, "on_each_pair's_order": {"agree": 0, "disagree": 0, "too_close_to_tell": 1}, "mean_difference": 0.11, "mean_absolute_difference_as_percent_of_the_mean_size": 59.5, "mean_absolute_difference_in_changes_between_members_as_percent_of_their_mean_size": null}, "DD-PBE0 against r²SCAN": {"on_each_member's_sign": {"agree": 2, "disagree": 0}, "on_each_pair's_order": {"agree": 0, "disagree": 0, "too_close_to_tell": 1}, "mean_difference": 0.1, "mean_absolute_difference_as_percent_of_the_mean_size": 54.1, "mean_absolute_difference_in_changes_between_members_as_percent_of_their_mean_size": null}, "HISS against r²SCAN": {"on_each_member's_sign": {"agree": 2, "disagree": 0}, "on_each_pair's_order": {"agree": 0, "disagree": 0, "too_close_to_tell": 1}, "mean_difference": 0.05, "mean_absolute_difference_as_percent_of_the_mean_size": 27.0, "mean_absolute_difference_in_changes_between_members_as_percent_of_their_mean_size": null}, "HSE06, relaxed against r²SCAN": {"on_each_member's_sign": {"agree": 2, "disagree": 0}, "on_each_pair's_order": {"agree": 0, "disagree": 0, "too_close_to_tell": 1}, "mean_difference": 0.12, "mean_absolute_difference_as_percent_of_the_mean_size": 64.9, "mean_absolute_difference_in_changes_between_members_as_percent_of_their_mean_size": null}}}, {"quantity": "the mean over sites of the barrier of the lowest hop found at charge 0 (from H₂ to one H on metal and a hydroxyl), in eV", "methods_and_checks": ["Plane-wave PAW DFT, in periodic amorphous cells of about 72 metal atoms that a learned potential quenched and r²SCAN relaxed. r²SCAN found the structures, and the hybrids are single points there. DD-PBE0 has 1/ε∞ of exact exchange, and HISS is a double range-separated hybrid. \"HSE06, relaxed\" is no single point, but has each structure converged again in HSE06. At each charge DFT relaxed starting structures about the site, and for a full shell that stayed there a learned potential proposed more. The lowest form at the site was taken, which needn't be the lowest in the cell. Where hops were searched, it then settled, step by step, into any lower minimum that it reaches with its electrons kept, either over less than 0.2 eV or, if that minimum is no hop away, by a way no higher than its lowest hop. Values are for the settled form unless they say otherwise. Only intact H₂ was searched, and a split pair may lie lower. Its turning is treated as a harmonic vibration, which is crude in a wide void. A hop moves an O or H by over 1.5 Å to another site, or changes what an H is bonded to. It keeps any trapped electrons at every minimum and saddle on its way, and in r²SCAN has a barrier back of at least 0.15 eV. Its barrier is r²SCAN's highest saddle over the start, with no zero-point energy or correction for images. Where it has several, those within 0.1 eV of that one were tested too, and some lower ones, as where its prefactor is large. Its rate adds the waiting time over any of them that lengthens the wait by a quarter or more in some method. An untested one may still be the slowest. A rate is along that one way, and counts no time in any minimum but the start. A hop's end may fall further. A single hop may be undone, so these aren't the activation energies of diffusion. A hop is a site's lowest of its sort in r²SCAN, even where the defect would sooner ionise. A site has no value where none of that sort was converged, and may have none where its search suggests a lower one, so those that have one needn't be typical. Nor has it one in a method in which the hop is shallow, with a filled level at its start or a counted saddle over the conduction edge or within 0.3 eV of it. Two sites of a cell that give the same values, as where they lead to one form, count once. The methods share their sites, so they can agree on a difference that is only the sites' scatter, and the margin is only about one standard error of a difference. Against the RPA at the same structures, 36 barriers of defects with H were on average 12% lower in r²SCAN, and 7 to 8% in HSE06 and DD-PBE0, while HISS's scattered by 12%. For 24 of bare vacancies, the root mean square difference was 5% in HSE06 and DD-PBE0, 10% in r²SCAN and 14% in HISS. Converged again in cells eight times as large, in r²SCAN at the lower cutoff, 61 barriers moved by 0.10 eV (root mean square; 12% of their mean), and most where the defect rearranges the film widely. Nine more had saddles whose filled level lay over r²SCAN's conduction edge or within 0.3 eV of it, and at least four of those ionised. Even with their electrons kept at the defect, the nine fell by 25% on average (17% in HSE06 at those structures), and two by over 75%. We found no measured barrier or rate that is known to be this defect's, so these values are unchecked. Models of films' anneals and transistors' drift that were built on like calculations have missed their tests against measurements."], "members": [{"member": "In:Ga:Zn = 5:1:3, cooled at 10 K/ps", "note": "Over 5 of 6 sites, with a standard error of about 0.08.", "r²SCAN": 0.42, "HSE06": 0.43, "DD-PBE0": 0.44, "HISS": 0.55, "HSE06, relaxed": 0.43}, {"member": "In:Ga:Zn = 5:1:6, cooled at 10 K/ps", "note": "Over 6 of 7 sites, with a standard error of about 0.10.", "r²SCAN": 0.42, "HSE06": 0.43, "DD-PBE0": 0.44, "HISS": 0.54, "HSE06, relaxed": 0.44}], "agreement": {"margin": 0.14, "all methods": {"on_each_member's_sign": {"agree": 2, "disagree": 0}, "on_each_pair's_order": {"agree": 0, "disagree": 0, "too_close_to_tell": 1}}, "HSE06 against r²SCAN": {"on_each_member's_sign": {"agree": 2, "disagree": 0}, "on_each_pair's_order": {"agree": 0, "disagree": 0, "too_close_to_tell": 1}, "mean_difference": 0.01, "mean_absolute_difference_as_percent_of_the_mean_size": 2.4, "mean_absolute_difference_in_changes_between_members_as_percent_of_their_mean_size": null}, "DD-PBE0 against r²SCAN": {"on_each_member's_sign": {"agree": 2, "disagree": 0}, "on_each_pair's_order": {"agree": 0, "disagree": 0, "too_close_to_tell": 1}, "mean_difference": 0.02, "mean_absolute_difference_as_percent_of_the_mean_size": 4.8, "mean_absolute_difference_in_changes_between_members_as_percent_of_their_mean_size": null}, "HISS against r²SCAN": {"on_each_member's_sign": {"agree": 2, "disagree": 0}, "on_each_pair's_order": {"agree": 0, "disagree": 0, "too_close_to_tell": 1}, "mean_difference": 0.125, "mean_absolute_difference_as_percent_of_the_mean_size": 29.8, "mean_absolute_difference_in_changes_between_members_as_percent_of_their_mean_size": null}, "HSE06, relaxed against r²SCAN": {"on_each_member's_sign": {"agree": 2, "disagree": 0}, "on_each_pair's_order": {"agree": 0, "disagree": 0, "too_close_to_tell": 1}, "mean_difference": 0.015, "mean_absolute_difference_as_percent_of_the_mean_size": 3.6, "mean_absolute_difference_in_changes_between_members_as_percent_of_their_mean_size": null}}}, {"quantity": "the mean over sites of log10 of the rate per second of the lowest hop found at charge 0 (from H₂ to one H on metal and a hydroxyl), at 400 °C", "methods_and_checks": ["Plane-wave PAW DFT, in periodic amorphous cells of about 72 metal atoms that a learned potential quenched and r²SCAN relaxed. r²SCAN found the structures, and the hybrids are single points there. DD-PBE0 has 1/ε∞ of exact exchange, and HISS is a double range-separated hybrid. \"HSE06, relaxed\" is no single point, but has each structure converged again in HSE06. At each charge DFT relaxed starting structures about the site, and for a full shell that stayed there a learned potential proposed more. The lowest form at the site was taken, which needn't be the lowest in the cell. Where hops were searched, it then settled, step by step, into any lower minimum that it reaches with its electrons kept, either over less than 0.2 eV or, if that minimum is no hop away, by a way no higher than its lowest hop. Values are for the settled form unless they say otherwise. Only intact H₂ was searched, and a split pair may lie lower. Its turning is treated as a harmonic vibration, which is crude in a wide void. A hop moves an O or H by over 1.5 Å to another site, or changes what an H is bonded to. It keeps any trapped electrons at every minimum and saddle on its way, and in r²SCAN has a barrier back of at least 0.15 eV. Its barrier is r²SCAN's highest saddle over the start, with no zero-point energy or correction for images. Where it has several, those within 0.1 eV of that one were tested too, and some lower ones, as where its prefactor is large. Its rate adds the waiting time over any of them that lengthens the wait by a quarter or more in some method. An untested one may still be the slowest. A rate is along that one way, and counts no time in any minimum but the start. A hop's end may fall further. A single hop may be undone, so these aren't the activation energies of diffusion. A hop is a site's lowest of its sort in r²SCAN, even where the defect would sooner ionise. A site has no value where none of that sort was converged, and may have none where its search suggests a lower one, so those that have one needn't be typical. Nor has it one in a method in which the hop is shallow, with a filled level at its start or a counted saddle over the conduction edge or within 0.3 eV of it. Rates are from harmonic transition-state theory with quantum modes and no thermal expansion, times Skodje and Truhlar's tunnelling factor for a parabolic barrier. A prefactor is one saddle's rate divided by exp(−barrier/kT), so it includes the zero-point energy, which the barrier leaves out. Every method's rate has r²SCAN's prefactor, in which any other mode within 15 cm⁻¹ of zero counts as 15. Two sites of a cell that give the same values, as where they lead to one form, count once. The methods share their sites, so they can agree on a difference that is only the sites' scatter, and the margin is only about one standard error of a difference. Against the RPA at the same structures, 36 barriers of defects with H were on average 12% lower in r²SCAN, and 7 to 8% in HSE06 and DD-PBE0, while HISS's scattered by 12%. For 24 of bare vacancies, the root mean square difference was 5% in HSE06 and DD-PBE0, 10% in r²SCAN and 14% in HISS. Converged again in cells eight times as large, in r²SCAN at the lower cutoff, 61 barriers moved by 0.10 eV (root mean square; 12% of their mean), and most where the defect rearranges the film widely. Nine more had saddles whose filled level lay over r²SCAN's conduction edge or within 0.3 eV of it, and at least four of those ionised. Even with their electrons kept at the defect, the nine fell by 25% on average (17% in HSE06 at those structures), and two by over 75%. We found no measured barrier or rate that is known to be this defect's, so these values are unchecked. Models of films' anneals and transistors' drift that were built on like calculations have missed their tests against measurements."], "members": [{"member": "In:Ga:Zn = 5:1:3, cooled at 10 K/ps", "note": "Over 5 of 6 sites, with a standard error of about 0.53.", "r²SCAN": 9.6, "HSE06": 9.5, "DD-PBE0": 9.4, "HISS": 8.6, "HSE06, relaxed": 9.5}, {"member": "In:Ga:Zn = 5:1:6, cooled at 10 K/ps", "note": "Over 6 of 7 sites, with a standard error of about 0.61.", "r²SCAN": 9.6, "HSE06": 9.5, "DD-PBE0": 9.5, "HISS": 8.7, "HSE06, relaxed": 9.5}], "agreement": {"margin": 0.87, "all methods": {"on_each_member's_sign": {"agree": 2, "disagree": 0}, "on_each_pair's_order": {"agree": 0, "disagree": 0, "too_close_to_tell": 1}}, "HSE06 against r²SCAN": {"on_each_member's_sign": {"agree": 2, "disagree": 0}, "on_each_pair's_order": {"agree": 0, "disagree": 0, "too_close_to_tell": 1}, "mean_difference": -0.1, "mean_absolute_difference_as_percent_of_the_mean_size": 1.0, "mean_absolute_difference_in_changes_between_members_as_percent_of_their_mean_size": null}, "DD-PBE0 against r²SCAN": {"on_each_member's_sign": {"agree": 2, "disagree": 0}, "on_each_pair's_order": {"agree": 0, "disagree": 0, "too_close_to_tell": 1}, "mean_difference": -0.15, "mean_absolute_difference_as_percent_of_the_mean_size": 1.6, "mean_absolute_difference_in_changes_between_members_as_percent_of_their_mean_size": null}, "HISS against r²SCAN": {"on_each_member's_sign": {"agree": 2, "disagree": 0}, "on_each_pair's_order": {"agree": 0, "disagree": 0, "too_close_to_tell": 1}, "mean_difference": -0.95, "mean_absolute_difference_as_percent_of_the_mean_size": 9.9, "mean_absolute_difference_in_changes_between_members_as_percent_of_their_mean_size": null}, "HSE06, relaxed against r²SCAN": {"on_each_member's_sign": {"agree": 2, "disagree": 0}, "on_each_pair's_order": {"agree": 0, "disagree": 0, "too_close_to_tell": 1}, "mean_difference": -0.1, "mean_absolute_difference_as_percent_of_the_mean_size": 1.0, "mean_absolute_difference_in_changes_between_members_as_percent_of_their_mean_size": null}}}, {"quantity": "the mean over sites of the barrier of the lowest hop found at charge 0 (H₂ moves to another place), in eV", "methods_and_checks": ["Plane-wave PAW DFT, in periodic amorphous cells of about 72 metal atoms that a learned potential quenched and r²SCAN relaxed. r²SCAN found the structures, and the hybrids are single points there. DD-PBE0 has 1/ε∞ of exact exchange, and HISS is a double range-separated hybrid. \"HSE06, relaxed\" is no single point, but has each structure converged again in HSE06. At each charge DFT relaxed starting structures about the site, and for a full shell that stayed there a learned potential proposed more. The lowest form at the site was taken, which needn't be the lowest in the cell. Where hops were searched, it then settled, step by step, into any lower minimum that it reaches with its electrons kept, either over less than 0.2 eV or, if that minimum is no hop away, by a way no higher than its lowest hop. Values are for the settled form unless they say otherwise. Only intact H₂ was searched, and a split pair may lie lower. Its turning is treated as a harmonic vibration, which is crude in a wide void. A hop moves an O or H by over 1.5 Å to another site, or changes what an H is bonded to. It keeps any trapped electrons at every minimum and saddle on its way, and in r²SCAN has a barrier back of at least 0.15 eV. Its barrier is r²SCAN's highest saddle over the start, with no zero-point energy or correction for images. Where it has several, those within 0.1 eV of that one were tested too, and some lower ones, as where its prefactor is large. Its rate adds the waiting time over any of them that lengthens the wait by a quarter or more in some method. An untested one may still be the slowest. A rate is along that one way, and counts no time in any minimum but the start. A hop's end may fall further. A single hop may be undone, so these aren't the activation energies of diffusion. A hop is a site's lowest of its sort in r²SCAN, even where the defect would sooner ionise. A site has no value where none of that sort was converged, and may have none where its search suggests a lower one, so those that have one needn't be typical. Nor has it one in a method in which the hop is shallow, with a filled level at its start or a counted saddle over the conduction edge or within 0.3 eV of it. Two sites of a cell that give the same values, as where they lead to one form, count once. The methods share their sites, so they can agree on a difference that is only the sites' scatter, and the margin is only about one standard error of a difference. Against the RPA at the same structures, 36 barriers of defects with H were on average 12% lower in r²SCAN, and 7 to 8% in HSE06 and DD-PBE0, while HISS's scattered by 12%. For 24 of bare vacancies, the root mean square difference was 5% in HSE06 and DD-PBE0, 10% in r²SCAN and 14% in HISS. Converged again in cells eight times as large, in r²SCAN at the lower cutoff, 61 barriers moved by 0.10 eV (root mean square; 12% of their mean), and most where the defect rearranges the film widely. Nine more had saddles whose filled level lay over r²SCAN's conduction edge or within 0.3 eV of it, and at least four of those ionised. Even with their electrons kept at the defect, the nine fell by 25% on average (17% in HSE06 at those structures), and two by over 75%. We found no measured barrier or rate that is known to be this defect's, so these values are unchecked. Models of films' anneals and transistors' drift that were built on like calculations have missed their tests against measurements."], "members": [{"member": "In:Ga:Zn = 5:1:3, cooled at 10 K/ps", "note": "Over 4 of 6 sites, with a standard error of about 0.32.", "r²SCAN": 1.09, "HSE06": 1.07, "DD-PBE0": 1.07, "HISS": 1.09, "HSE06, relaxed": 1.06}, {"member": "In:Ga:Zn = 5:1:6, cooled at 10 K/ps", "note": "Over 6 of 7 sites, with a standard error of about 0.14.", "r²SCAN": 1.05, "HSE06": 1.06, "DD-PBE0": 1.06, "HISS": 1.09, "HSE06, relaxed": 1.05}], "agreement": {"margin": 0.46, "all methods": {"on_each_member's_sign": {"agree": 2, "disagree": 0}, "on_each_pair's_order": {"agree": 0, "disagree": 0, "too_close_to_tell": 1}}, "HSE06 against r²SCAN": {"on_each_member's_sign": {"agree": 2, "disagree": 0}, "on_each_pair's_order": {"agree": 0, "disagree": 0, "too_close_to_tell": 1}, "mean_difference": -0.005, "mean_absolute_difference_as_percent_of_the_mean_size": 1.4, "mean_absolute_difference_in_changes_between_members_as_percent_of_their_mean_size": null}, "DD-PBE0 against r²SCAN": {"on_each_member's_sign": {"agree": 2, "disagree": 0}, "on_each_pair's_order": {"agree": 0, "disagree": 0, "too_close_to_tell": 1}, "mean_difference": -0.005, "mean_absolute_difference_as_percent_of_the_mean_size": 1.4, "mean_absolute_difference_in_changes_between_members_as_percent_of_their_mean_size": null}, "HISS against r²SCAN": {"on_each_member's_sign": {"agree": 2, "disagree": 0}, "on_each_pair's_order": {"agree": 0, "disagree": 0, "too_close_to_tell": 1}, "mean_difference": 0.02, "mean_absolute_difference_as_percent_of_the_mean_size": 1.9, "mean_absolute_difference_in_changes_between_members_as_percent_of_their_mean_size": null}, "HSE06, relaxed against r²SCAN": {"on_each_member's_sign": {"agree": 2, "disagree": 0}, "on_each_pair's_order": {"agree": 0, "disagree": 0, "too_close_to_tell": 1}, "mean_difference": -0.015, "mean_absolute_difference_as_percent_of_the_mean_size": 1.4, "mean_absolute_difference_in_changes_between_members_as_percent_of_their_mean_size": null}}}, {"quantity": "the mean over sites of log10 of the rate per second of the lowest hop found at charge 0 (H₂ moves to another place), at 400 °C", "methods_and_checks": ["Plane-wave PAW DFT, in periodic amorphous cells of about 72 metal atoms that a learned potential quenched and r²SCAN relaxed. r²SCAN found the structures, and the hybrids are single points there. DD-PBE0 has 1/ε∞ of exact exchange, and HISS is a double range-separated hybrid. \"HSE06, relaxed\" is no single point, but has each structure converged again in HSE06. At each charge DFT relaxed starting structures about the site, and for a full shell that stayed there a learned potential proposed more. The lowest form at the site was taken, which needn't be the lowest in the cell. Where hops were searched, it then settled, step by step, into any lower minimum that it reaches with its electrons kept, either over less than 0.2 eV or, if that minimum is no hop away, by a way no higher than its lowest hop. Values are for the settled form unless they say otherwise. Only intact H₂ was searched, and a split pair may lie lower. Its turning is treated as a harmonic vibration, which is crude in a wide void. A hop moves an O or H by over 1.5 Å to another site, or changes what an H is bonded to. It keeps any trapped electrons at every minimum and saddle on its way, and in r²SCAN has a barrier back of at least 0.15 eV. Its barrier is r²SCAN's highest saddle over the start, with no zero-point energy or correction for images. Where it has several, those within 0.1 eV of that one were tested too, and some lower ones, as where its prefactor is large. Its rate adds the waiting time over any of them that lengthens the wait by a quarter or more in some method. An untested one may still be the slowest. A rate is along that one way, and counts no time in any minimum but the start. A hop's end may fall further. A single hop may be undone, so these aren't the activation energies of diffusion. A hop is a site's lowest of its sort in r²SCAN, even where the defect would sooner ionise. A site has no value where none of that sort was converged, and may have none where its search suggests a lower one, so those that have one needn't be typical. Nor has it one in a method in which the hop is shallow, with a filled level at its start or a counted saddle over the conduction edge or within 0.3 eV of it. Rates are from harmonic transition-state theory with quantum modes and no thermal expansion, times Skodje and Truhlar's tunnelling factor for a parabolic barrier. A prefactor is one saddle's rate divided by exp(−barrier/kT), so it includes the zero-point energy, which the barrier leaves out. Every method's rate has r²SCAN's prefactor, in which any other mode within 15 cm⁻¹ of zero counts as 15. Two sites of a cell that give the same values, as where they lead to one form, count once. The methods share their sites, so they can agree on a difference that is only the sites' scatter, and the margin is only about one standard error of a difference. Against the RPA at the same structures, 36 barriers of defects with H were on average 12% lower in r²SCAN, and 7 to 8% in HSE06 and DD-PBE0, while HISS's scattered by 12%. For 24 of bare vacancies, the root mean square difference was 5% in HSE06 and DD-PBE0, 10% in r²SCAN and 14% in HISS. Converged again in cells eight times as large, in r²SCAN at the lower cutoff, 61 barriers moved by 0.10 eV (root mean square; 12% of their mean), and most where the defect rearranges the film widely. Nine more had saddles whose filled level lay over r²SCAN's conduction edge or within 0.3 eV of it, and at least four of those ionised. Even with their electrons kept at the defect, the nine fell by 25% on average (17% in HSE06 at those structures), and two by over 75%. We found no measured barrier or rate that is known to be this defect's, so these values are unchecked. Models of films' anneals and transistors' drift that were built on like calculations have missed their tests against measurements."], "members": [{"member": "In:Ga:Zn = 5:1:3, cooled at 10 K/ps", "note": "Over 4 of 6 sites, with a standard error of about 2.76.", "r²SCAN": 4.0, "HSE06": 4.1, "DD-PBE0": 4.1, "HISS": 4.0, "HSE06, relaxed": 4.2}, {"member": "In:Ga:Zn = 5:1:6, cooled at 10 K/ps", "note": "Over 5 of 7 sites, with a standard error of about 1.23.", "r²SCAN": 5.2, "HSE06": 5.0, "DD-PBE0": 5.0, "HISS": 4.7, "HSE06, relaxed": 5.1}], "agreement": {"margin": 3.9, "all methods": {"on_each_member's_sign": {"agree": 2, "disagree": 0}, "on_each_pair's_order": {"agree": 0, "disagree": 0, "too_close_to_tell": 1}}, "HSE06 against r²SCAN": {"on_each_member's_sign": {"agree": 2, "disagree": 0}, "on_each_pair's_order": {"agree": 0, "disagree": 0, "too_close_to_tell": 1}, "mean_difference": -0.05, "mean_absolute_difference_as_percent_of_the_mean_size": 3.3, "mean_absolute_difference_in_changes_between_members_as_percent_of_their_mean_size": null}, "DD-PBE0 against r²SCAN": {"on_each_member's_sign": {"agree": 2, "disagree": 0}, "on_each_pair's_order": {"agree": 0, "disagree": 0, "too_close_to_tell": 1}, "mean_difference": -0.05, "mean_absolute_difference_as_percent_of_the_mean_size": 3.3, "mean_absolute_difference_in_changes_between_members_as_percent_of_their_mean_size": null}, "HISS against r²SCAN": {"on_each_member's_sign": {"agree": 2, "disagree": 0}, "on_each_pair's_order": {"agree": 0, "disagree": 0, "too_close_to_tell": 1}, "mean_difference": -0.25, "mean_absolute_difference_as_percent_of_the_mean_size": 5.4, "mean_absolute_difference_in_changes_between_members_as_percent_of_their_mean_size": null}, "HSE06, relaxed against r²SCAN": {"on_each_member's_sign": {"agree": 2, "disagree": 0}, "on_each_pair's_order": {"agree": 0, "disagree": 0, "too_close_to_tell": 1}, "mean_difference": 0.05, "mean_absolute_difference_as_percent_of_the_mean_size": 3.3, "mean_absolute_difference_in_changes_between_members_as_percent_of_their_mean_size": null}}}]}